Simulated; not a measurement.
{"series": "Wet etching of Si(SiH₃)(PH₂)(OH)–H, with 3 further water molecules", "what_changes": "the etchant", "about": "These values are gathered from the members' own records, and the series may have further members that aren't given here. A pair of members is compared in the methods that have both. The methods disagree on it if two put it in opposite orders, each by more than any stated margin, and it's otherwise too close to tell if one is within that margin. Signs are counted likewise. A percentage is null where the mean size is within the margin. Agreement between methods doesn't show that they're right.", "quantities": [{"quantity": "the free-energy barrier at 25 °C, in kJ/mol, as the largest rise from the separate reactants, their complex or an intermediate", "methods_and_checks": ["Each cluster is a free molecule, whose name gives the bond that breaks after a dash, or as atoms 1 and 2 of its SMILES, and one step's rate isn't a film's etch rate. The functionals' values are def2-TZVPD single points by PySCF 2.15.1, in SMD water unless another continuum is named, on B3LYP-D4's structures, which a learned potential proposed, and with B3LYP-D4's vibrations. Any CCSD(T) is Psi4 1.11's DLPNO, with MP2's correction to the basis limit and ωB97M-V's solvation. The separate reactants are the cluster alone, and the etchant with its waters, each at 1 mol/L but for water, which is pure. Every method's barrier is along the path whose top is the lowest found by ωB97M-V, though it may start from a minimum beside that path, and every method's highest free energy is on that same path, which needn't be the lowest by the other methods. These calculations missed their check against measurements. ωB97M-V's barriers are 13 kJ/mol (17%) off on average for molecules in water, and order 49 of 53 clearly different pairs rightly, but its differences are about as far off as the measured ones are large. Against films' etch rates it's 27 kJ/mol (30%) off for Si, Ge and their compounds, and 44 (54%) too low for metals' oxides. It orders only 24 of 35 clear pairs of films rightly, and wrongly makes nitride faster than silica in dilute HF, and Ge slower than Si in H₂O₂.", {"for": ["OH⁻"], "about": "Water's own path also runs in such a bath, so a barrier above water's doesn't mean that this etchant slows the step."}, {"for": ["H₂O₂, as an oxidant", "HO₂⁻, as an oxidant", "peracetic acid, as an oxidant"], "about": "In our oxidations by peroxides, ωB97M-V is on average 14 kJ/mol (about 12% of the barrier) above CCSD(T) at 100 highest saddles whose O–O is over 1.7 Å, by up to 49, but on average level with it at 292 shorter ones. So a barrier with a long O–O is probably too high, and its choice between two mechanisms with unlike O–O lengths is unreliable."}, {"for": ["H₂O₂, as an oxidant", "HO₂⁻, as an oxidant", "peracetic acid, as an oxidant"], "about": "The products' complex is the lowest oxidised form that was found, which may lie further steps beyond the last saddle."}], "members": [{"member": "water", "note": "Associative.", "ωB97M-V": 101.5, "PBE0-D3(BJ)": 86.3, "r²SCAN-D4": 76.4, "LC-ωPBE-D3(BJ)": 99.2, "CCSD(T)": 110.7, "ωB97M-V in C-PCM": 107.0}, {"member": "OH⁻", "note": "Associative.", "ωB97M-V": 53.5, "PBE0-D3(BJ)": 58.9, "r²SCAN-D4": 55.3, "LC-ωPBE-D3(BJ)": 56.2, "CCSD(T)": 65.2, "ωB97M-V in C-PCM": 51.7}, {"member": "HF", "note": "Associative. Its record lists a doubt.", "ωB97M-V": 67.0, "PBE0-D3(BJ)": 57.5, "r²SCAN-D4": 46.5, "LC-ωPBE-D3(BJ)": 68.3, "CCSD(T)": 75.0, "ωB97M-V in C-PCM": 69.6}, {"member": "F⁻", "note": "Associative. Its record lists a doubt.", "ωB97M-V": 83.1, "PBE0-D3(BJ)": 81.7, "LC-ωPBE-D3(BJ)": 95.8, "CCSD(T)": 94.1, "ωB97M-V in C-PCM": 74.1}, {"member": "HF₂⁻", "note": "Associative.", "ωB97M-V": 66.9, "PBE0-D3(BJ)": 62.8, "r²SCAN-D4": 56.1, "LC-ωPBE-D3(BJ)": 74.9, "CCSD(T)": 76.8, "ωB97M-V in C-PCM": 59.2}, {"member": "H₂O₂, as an oxidant", "note": "Oxidation in several steps.", "ωB97M-V": 120.7, "PBE0-D3(BJ)": 99.2, "r²SCAN-D4": 65.3, "LC-ωPBE-D3(BJ)": 136.2, "CCSD(T)": 119.3, "ωB97M-V in C-PCM": 125.6}, {"member": "HO₂⁻, as an oxidant", "note": "Oxidation in several steps.", "PBE0-D3(BJ)": 46.8, "r²SCAN-D4": 28.8, "LC-ωPBE-D3(BJ)": 86.8, "CCSD(T)": 49.6, "ωB97M-V in C-PCM": 56.7}, {"member": "peracetic acid, as an oxidant", "note": "Oxidation in several steps.", "ωB97M-V": 117.3, "PBE0-D3(BJ)": 94.6, "r²SCAN-D4": 60.2, "LC-ωPBE-D3(BJ)": 134.7, "ωB97M-V in C-PCM": 124.0}]}, {"quantity": "the path's highest free energy above the separate reactants at 25 °C, in kJ/mol", "methods_and_checks": ["Each cluster is a free molecule, whose name gives the bond that breaks after a dash, or as atoms 1 and 2 of its SMILES, and one step's rate isn't a film's etch rate. The functionals' values are def2-TZVPD single points by PySCF 2.15.1, in SMD water unless another continuum is named, on B3LYP-D4's structures, which a learned potential proposed, and with B3LYP-D4's vibrations. Any CCSD(T) is Psi4 1.11's DLPNO, with MP2's correction to the basis limit and ωB97M-V's solvation. The separate reactants are the cluster alone, and the etchant with its waters, each at 1 mol/L but for water, which is pure. Every method's barrier is along the path whose top is the lowest found by ωB97M-V, though it may start from a minimum beside that path, and every method's highest free energy is on that same path, which needn't be the lowest by the other methods. These calculations missed their check against measurements. ωB97M-V's barriers are 13 kJ/mol (17%) off on average for molecules in water, and order 49 of 53 clearly different pairs rightly, but its differences are about as far off as the measured ones are large. Against films' etch rates it's 27 kJ/mol (30%) off for Si, Ge and their compounds, and 44 (54%) too low for metals' oxides. It orders only 24 of 35 clear pairs of films rightly, and wrongly makes nitride faster than silica in dilute HF, and Ge slower than Si in H₂O₂.", {"for": ["OH⁻"], "about": "Water's own path also runs in such a bath, so a barrier above water's doesn't mean that this etchant slows the step."}, {"for": ["H₂O₂, as an oxidant", "HO₂⁻, as an oxidant", "peracetic acid, as an oxidant"], "about": "In our oxidations by peroxides, ωB97M-V is on average 14 kJ/mol (about 12% of the barrier) above CCSD(T) at 100 highest saddles whose O–O is over 1.7 Å, by up to 49, but on average level with it at 292 shorter ones. So a barrier with a long O–O is probably too high, and its choice between two mechanisms with unlike O–O lengths is unreliable."}, {"for": ["H₂O₂, as an oxidant", "HO₂⁻, as an oxidant", "peracetic acid, as an oxidant"], "about": "The products' complex is the lowest oxidised form that was found, which may lie further steps beyond the last saddle."}], "members": [{"member": "water", "ωB97M-V": 101.5, "PBE0-D3(BJ)": 86.3, "r²SCAN-D4": 76.4, "LC-ωPBE-D3(BJ)": 99.2, "CCSD(T)": 110.7, "ωB97M-V in C-PCM": 107.0}, {"member": "OH⁻", "ωB97M-V": 37.1, "PBE0-D3(BJ)": 40.1, "r²SCAN-D4": 33.2, "LC-ωPBE-D3(BJ)": 43.3, "CCSD(T)": 44.2, "ωB97M-V in C-PCM": 31.7}, {"member": "HF", "ωB97M-V": 67.0, "PBE0-D3(BJ)": 57.5, "r²SCAN-D4": 46.5, "LC-ωPBE-D3(BJ)": 68.3, "CCSD(T)": 75.0, "ωB97M-V in C-PCM": 69.6}, {"member": "F⁻", "ωB97M-V": 83.1, "PBE0-D3(BJ)": 81.7, "LC-ωPBE-D3(BJ)": 95.8, "CCSD(T)": 94.1, "ωB97M-V in C-PCM": 74.1}, {"member": "HF₂⁻", "ωB97M-V": 66.9, "PBE0-D3(BJ)": 62.8, "r²SCAN-D4": 56.1, "LC-ωPBE-D3(BJ)": 74.9, "CCSD(T)": 76.8, "ωB97M-V in C-PCM": 59.2}, {"member": "H₂O₂, as an oxidant", "ωB97M-V": 120.7, "PBE0-D3(BJ)": 99.2, "r²SCAN-D4": 65.3, "LC-ωPBE-D3(BJ)": 136.2, "CCSD(T)": 119.3, "ωB97M-V in C-PCM": 125.6}, {"member": "HO₂⁻, as an oxidant", "PBE0-D3(BJ)": 46.8, "r²SCAN-D4": 25.3, "LC-ωPBE-D3(BJ)": 86.8, "CCSD(T)": 49.6, "ωB97M-V in C-PCM": 53.3}, {"member": "peracetic acid, as an oxidant", "ωB97M-V": 117.3, "PBE0-D3(BJ)": 94.6, "r²SCAN-D4": 60.2, "LC-ωPBE-D3(BJ)": 134.7, "ωB97M-V in C-PCM": 124.0}]}, {"quantity": "the free energy of the whole reaction with the neutral reagent, between separate molecules with no explicit water at 25 °C, in kJ/mol", "methods_and_checks": ["Each cluster is a free molecule, whose name gives the bond that breaks after a dash, or as atoms 1 and 2 of its SMILES, and one step's rate isn't a film's etch rate. The functionals' values are def2-TZVPD single points by PySCF 2.15.1, in SMD water unless another continuum is named, on B3LYP-D4's structures, which a learned potential proposed, and with B3LYP-D4's vibrations. Any CCSD(T) is Psi4 1.11's DLPNO, with MP2's correction to the basis limit and ωB97M-V's solvation. The separate reactants are the cluster alone, and the etchant with its waters, each at 1 mol/L but for water, which is pure.", "Against eight measured equilibria, ωB97M-V's net reactions are 28 kJ/mol (109%) too favourable for the four in which HF replaces a borate's OH, and 6 (47%) off on average for the rest.", {"for": ["HF"], "about": "Against the NBS tables (Wagman et al., J. Phys. Chem. Ref. Data 11, Suppl. 2, 1982), ωB97M-V in SMD hydrates a lone HF 14 kJ/mol (43%) too weakly, and a water 4 kJ/mol (16%) too strongly, which by itself makes the side with HF too high."}], "members": [{"member": "water", "ωB97M-V": -79.2, "PBE0-D3(BJ)": -71.3, "r²SCAN-D4": -83.9, "LC-ωPBE-D3(BJ)": -75.1, "CCSD(T)": -77.6, "ωB97M-V in C-PCM": -86.7}, {"member": "HF", "ωB97M-V": -114.3, "PBE0-D3(BJ)": -104.2, "r²SCAN-D4": -120.5, "LC-ωPBE-D3(BJ)": -108.1, "CCSD(T)": -111.7, "ωB97M-V in C-PCM": -118.9}, {"member": "H₂O₂, as an oxidant", "ωB97M-V": -436.7, "PBE0-D3(BJ)": -429.6, "r²SCAN-D4": -433.1, "LC-ωPBE-D3(BJ)": -437.1, "CCSD(T)": -447.9, "ωB97M-V in C-PCM": -434.2}, {"member": "peracetic acid, as an oxidant", "ωB97M-V": -440.1, "PBE0-D3(BJ)": -430.6, "r²SCAN-D4": -427.0, "LC-ωPBE-D3(BJ)": -441.5, "CCSD(T)": -448.6, "ωB97M-V in C-PCM": -435.7}], "agreement": {"margin": 4.0, "all methods": {"on_each_member's_sign": {"agree": 4, "disagree": 0}, "on_each_pair's_order": {"agree": 5, "disagree": 1}}, "PBE0-D3(BJ) against ωB97M-V": {"on_each_member's_sign": {"agree": 4, "disagree": 0}, "on_each_pair's_order": {"agree": 5, "disagree": 0, "too_close_to_tell": 1}, "mean_difference": 8.65, "mean_absolute_difference_as_percent_of_the_mean_size": 3.2, "mean_absolute_difference_in_changes_between_members_as_percent_of_their_mean_size": 0.8}, "r²SCAN-D4 against ωB97M-V": {"on_each_member's_sign": {"agree": 4, "disagree": 0}, "on_each_pair's_order": {"agree": 5, "disagree": 0, "too_close_to_tell": 1}, "mean_difference": 1.45, "mean_absolute_difference_as_percent_of_the_mean_size": 2.6, "mean_absolute_difference_in_changes_between_members_as_percent_of_their_mean_size": 4.7}, "LC-ωPBE-D3(BJ) against ωB97M-V": {"on_each_member's_sign": {"agree": 4, "disagree": 0}, "on_each_pair's_order": {"agree": 5, "disagree": 0, "too_close_to_tell": 1}, "mean_difference": 2.12, "mean_absolute_difference_as_percent_of_the_mean_size": 1.1, "mean_absolute_difference_in_changes_between_members_as_percent_of_their_mean_size": 1.9}, "CCSD(T) against ωB97M-V": {"on_each_member's_sign": {"agree": 4, "disagree": 0}, "on_each_pair's_order": {"agree": 5, "disagree": 0, "too_close_to_tell": 1}, "mean_difference": -3.87, "mean_absolute_difference_as_percent_of_the_mean_size": 2.2, "mean_absolute_difference_in_changes_between_members_as_percent_of_their_mean_size": 3.7}, "ωB97M-V in C-PCM against ωB97M-V": {"on_each_member's_sign": {"agree": 4, "disagree": 0}, "on_each_pair's_order": {"agree": 5, "disagree": 0, "too_close_to_tell": 1}, "mean_difference": -1.3, "mean_absolute_difference_as_percent_of_the_mean_size": 1.8, "mean_absolute_difference_in_changes_between_members_as_percent_of_their_mean_size": 3.0}}}]}